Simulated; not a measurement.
{"material": "HfH₂ on Si(111)", "family": "metallic compounds on silicon and germanium", "design": {"semiconductor": "Si", "face": "(111)", "contact": "HfH2"}, "name": "HfH₂ on Si(111)", "semiconductor": "Si", "semiconductor_face": "(111)", "contact": "HfH2", "contact_structure": "relaxed from COD 2310961", "contact_space_group": "I4/mmm", "spin": "none, so any magnetic order is left out", "terminating_element": null, "segregated_element": null, "method": "Periodic cells of alternating semiconductor and contact, each with two interfaces and its own orientation of the contact, which takes the strain. The learned potential PET-MAD chose each cell's endings and arrangement. Our DFT code then relaxed all but the semiconductor's middle in r²SCAN (PAW, 480 eV). A barrier joins r²SCAN's Fermi level to the bulk's HSE06 band edges through the electrostatic potential in that middle, with spin–orbit coupling in the valence edge. It and the interface energy are means of the cell's two interfaces. The interface energy is against the bulk semiconductor and the strained contact, whose strain energy is the learned potential's, at the chemical potentials given, which are in the middle of any range that is left free, and against the pure element for any added atoms. That with no reservoir has each cell at the potentials that favour it least, of those that the two crystals allow. A relaxation has settled once its forces are under 0.12 eV/Å and the next step promises under 0.03 eV, or once they are under 0.35 eV/Å and two steps have gained under 0.03 eV.", "check_against_measurements": {"summary": "This method failed its comparison with measurements on such contacts. Against published barriers of 12 compound contacts on Si and Ge, half of them sputtered nitrides and most with one reading, it was 0.30 eV off (root mean square). The difference between two contacts was 0.36 eV off, which is worse than the 0.26 eV of predicting none, and had the right sign in only 7 of 18 pairs that differ by 0.2 eV or more. Three of the nitrides, including the worst miss, had an amorphous layer at the interface, which the calculation lacks, but it fails without them too. SiGe and interface energies are unchecked. So these values are this method's, and aren't known to be a real contact's.", "properties": {}}, "notes": ["every interface is clean and at 0 K; the search lets the outer 3 to 4 Å of each crystal mix, which for a reactive metal can take up most or all of the contact, as that may be only 11 Å thick", "the search is short and can miss the lowest arrangement, and the barriers have no image lowering or band bending", "the k-mesh is shifted to leave out the zone's centre, so states at a band's very edge aren't sampled; a negative barrier means that the Fermi level lies in the band, and its size is rough", "VASP supplied the band edges' small steps from the k-mesh to the true extrema, and the spin–orbit shift"], "caution": "Some of these results are doubtful; see the notes after them.", "electron_barrier_eV": 0.25, "hole_barrier_eV": 0.86, "hse06_band_gap_eV": 1.12, "interface_energy_J_per_m2": 0.88, "interface_energy_with_no_reservoir_J_per_m2": 1.58, "values_are": "means over the cells", "cells_without_a_result": 0, "barrier_standard_error_eV": 0.09, "barrier_standard_error_is": "from these cells' scatter", "chemical_potentials_against_the_elements_eV": {"Si": 0.0, "Hf": -0.8, "H": -0.4}, "cells": [{"contact_face": "(101)", "contact_strains_percent": [4.4, -3.9], "area_angstrom2": 38.4, "formula": "H38Hf20Si48", "electron_barrier_eV": 0.43, "hole_barrier_eV": 0.69, "interface_energy_J_per_m2": 1.0, "k_mesh": [6, 6, 1], "largest_force_eV_per_angstrom": 0.107, "relaxation_settled": true, "thickest_mixed_layer_angstrom": 0.0, "contact_atoms": 58, "contact_atoms_over_3.6_angstrom_from_the_semiconductors": 36, "structure_from_the_learned_potential": {"lattice_angstrom": [[0.0, 6.662, 0.0], [-5.77, -3.331, 0.0], [0.047, -1.09, 38.443]], "species": ["H", "H", "H", "H", "H", "H", "H", "H", "Hf", "Hf", "Hf", "Hf", "H", "H", "H", "Si", "Si", "Si", "Si", "Si", "Si", "Si", "Si", "Si", "Si", "Si", "Si", "Si", "Si", "Si", "Si", "Si", "Si", "Si", "Si", "Si", "Si", "Si", "Si", "Si", "Si", "Si", "Si", "Si", "Si", "Si", "Si", "Si", "Si", "Si", "Si", "Si", "Si", "Si", "Si", "Si", "Si", "Si", "Si", "Si", "Si", "Si", "Si", "H", "H", "H", "Hf", "Hf", "Hf", "Hf", "H", "H", "H", "H", "H", "H", "H", "H", "Hf", "Hf", "Hf", "Hf", "H", "H", "H", "H", "H", "H", "H", "H", "Hf", "Hf", "Hf", "Hf", "H", "H", "H", "H", "H", "H", "H", "H", "Hf", "Hf", "Hf", "Hf"], "cartesian_positions_angstrom": [[-3.869, 2.227, -15.953], [-0.98, 3.89, -15.763], [-0.98, 0.56, -15.763], [-3.866, -1.106, -15.763], [-1.926, 5.553, -14.477], [-4.844, 0.529, -14.456], [-1.879, 2.205, -14.458], [-4.816, -2.728, -14.456], [-3.84, 2.221, -13.92], [-3.849, -1.071, -13.683], [-0.99, 3.865, -13.683], [-0.924, 0.537, -13.684], [-2.945, 3.841, -13.251], [-2.889, 0.633, -13.253], [-5.692, 2.19, -13.255], [-5.762, -1.109, -11.551], [-1.911, 5.552, -11.431], [-3.837, 2.221, -11.284], [-1.882, 3.333, -10.595], [-3.851, -0.028, -10.598], [-0.007, 0.029, -10.594], [-3.847, -0.037, -8.243], [-1.878, 3.346, -8.241], [-0.022, 0.03, -8.24], [-5.746, 1.126, -7.465], [-3.836, 4.423, -7.464], [-1.936, 1.12, -7.464], [-1.923, 1.11, -5.104], [-3.846, -2.221, -5.104], [0.0, 4.442, -5.104], [0.0, 2.221, -4.318], [-1.923, -1.11, -4.318], [-3.846, 2.221, -4.318], [0.0, 2.221, -1.963], [-1.923, -1.11, -1.963], [-3.846, 2.221, -1.963], [-3.846, 0.0, -1.178], [0.0, 6.662, -1.178], [-1.923, 3.331, -1.178], [-3.846, 0.0, 1.178], [0.0, 6.662, 1.178], [-1.923, 3.331, 1.178], [-1.923, 1.11, 1.963], [-3.846, -2.221, 1.963], [0.0, 4.442, 1.963], [-1.923, 1.11, 4.318], [-3.846, -2.221, 4.318], [0.0, 4.442, 4.318], [0.0, 2.221, 5.104], [-1.923, -1.11, 5.104], [-3.846, 2.221, 5.104], [-3.831, 2.21, 7.462], [-1.934, -1.088, 7.463], [-0.027, 2.202, 7.463], [-1.923, 3.37, 8.237], [-3.896, -0.017, 8.236], [-5.745, 3.299, 8.24], [-3.89, -0.003, 10.588], [-1.922, 3.359, 10.591], [-5.767, 3.304, 10.595], [-1.94, 1.109, 11.28], [-3.86, -2.22, 11.427], [-0.012, 4.438, 11.544], [-0.088, 1.143, 13.246], [-2.895, 2.696, 13.246], [-2.84, -0.51, 13.248], [-4.862, 2.79, 13.675], [-1.937, 4.402, 13.674], [-4.794, -0.534, 13.682], [-1.94, 1.109, 13.913], [-0.971, 6.063, 14.456], [-3.905, 1.128, 14.458], [-0.943, 2.807, 14.457], [-3.863, -2.218, 14.475], [-1.937, 4.452, 15.759], [-4.823, 2.788, 15.759], [-4.821, -0.542, 15.762], [-1.937, 1.122, 15.947], [-3.879, 1.123, 16.516], [-0.969, 2.803, 16.514], [-3.862, -2.21, 16.479], [-0.968, -0.561, 16.516], [-2.898, -0.545, 17.181], [-0.005, 1.125, 17.179], [-2.898, 2.795, 17.18], [-0.01, 4.454, 17.178], [-3.844, 1.129, 18.549], [-0.965, 2.792, 18.547], [-3.846, -2.202, 18.534], [-0.964, -0.535, 18.547], [-2.886, -0.54, 19.219], [0.001, 1.129, 19.215], [-2.887, 2.798, 19.22], [-0.003, 4.459, 19.224], [-1.92, 4.461, 19.906], [-4.802, 2.795, 19.895], [-1.922, 1.131, 19.892], [-4.8, -0.533, 19.894], [-2.862, -0.537, 21.261], [0.021, 1.134, 21.265], [-2.862, 2.803, 21.262], [0.016, 4.464, 21.263], [-1.901, 4.464, 21.958], [-4.796, 2.815, 21.925], [-1.883, 1.132, 21.923], [-4.795, -0.549, 21.925]]}, "structure_relaxed_in_r2scan": {"lattice_angstrom": [[0.0, 6.662, 0.0], [-5.77, -3.331, 0.0], [0.337, -1.323, 38.591]], "species": ["H", "H", "H", "H", "H", "H", "H", "H", "Hf", "Hf", "Hf", "Hf", "H", "H", "H", "Si", "Si", "Si", "Si", "Si", "Si", "Si", "Si", "Si", "Si", "Si", "Si", "Si", "Si", "Si", "Si", "Si", "Si", "Si", "Si", "Si", "Si", "Si", "Si", "Si", "Si", "Si", "Si", "Si", "Si", "Si", "Si", "Si", "Si", "Si", "Si", "Si", "Si", "Si", "Si", "Si", "Si", "Si", "Si", "Si", "Si", "Si", "Si", "H", "H", "H", "Hf", "Hf", "Hf", "Hf", "H", "H", "H", "H", "H", "H", "H", "H", "Hf", "Hf", "Hf", "Hf", "H", "H", "H", "H", "H", "H", "H", "H", "Hf", "Hf", "Hf", "Hf", "H", "H", "H", "H", "H", "H", "H", "H", "Hf", "Hf", "Hf", "Hf"], "cartesian_positions_angstrom": [[-3.977, 2.305, -15.991], [-1.079, 3.948, -15.835], [-1.075, 0.635, -15.823], [-3.97, -1.04, -15.83], [-1.936, 5.549, -14.539], [-4.854, 0.521, -14.482], [-1.882, 2.197, -14.494], [-4.816, -2.738, -14.481], [-3.822, 2.191, -13.92], [-3.829, -1.093, -13.751], [-0.998, 3.86, -13.755], [-0.907, 0.511, -13.733], [-2.938, 3.834, -13.266], [-2.875, 0.594, -13.272], [-5.704, 2.154, -13.279], [-5.745, -1.129, -11.629], [-1.902, 5.537, -11.423], [-3.817, 2.206, -11.29], [-1.862, 3.305, -10.596], [-3.837, -0.044, -10.6], [0.021, 0.02, -10.603], [-3.844, -0.048, -8.24], [-1.869, 3.342, -8.236], [-0.022, 0.025, -8.241], [-5.735, 1.121, -7.461], [-3.828, 4.41, -7.462], [-1.931, 1.113, -7.462], [-1.923, 1.11, -5.104], [-3.846, -2.221, -5.104], [0.0, 4.442, -5.104], [0.0, 2.221, -4.318], [-1.923, -1.11, -4.318], [-3.846, 2.221, -4.318], [0.0, 2.221, -1.963], [-1.923, -1.11, -1.963], [-3.846, 2.221, -1.963], [-3.846, 0.0, -1.178], [0.0, 6.662, -1.178], [-1.923, 3.331, -1.178], [-3.846, 0.0, 1.178], [0.0, 6.662, 1.178], [-1.923, 3.331, 1.178], [-1.923, 1.11, 1.963], [-3.846, -2.221, 1.963], [0.0, 4.442, 1.963], [-1.923, 1.11, 4.318], [-3.846, -2.221, 4.318], [0.0, 4.442, 4.318], [0.0, 2.221, 5.104], [-1.923, -1.11, 5.104], [-3.846, 2.221, 5.104], [-3.844, 2.228, 7.458], [-1.946, -1.07, 7.455], [-0.043, 2.219, 7.458], [-1.933, 3.392, 8.234], [-3.906, -0.002, 8.217], [-5.754, 3.315, 8.234], [-3.935, 0.05, 10.566], [-1.958, 3.399, 10.592], [-5.815, 3.335, 10.593], [-1.985, 1.145, 11.266], [-3.896, -2.175, 11.4], [-0.041, 4.48, 11.611], [-0.122, 1.226, 13.245], [-2.953, 2.775, 13.242], [-2.891, -0.46, 13.237], [-4.923, 2.864, 13.684], [-2.0, 4.461, 13.718], [-4.824, -0.483, 13.731], [-1.998, 1.176, 13.889], [-1.025, 6.121, 14.453], [-3.96, 1.194, 14.466], [-0.991, 2.862, 14.456], [-3.913, -2.164, 14.511], [-1.98, 4.491, 15.804], [-4.878, 2.816, 15.794], [-4.87, -0.5, 15.812], [-1.988, 1.156, 15.968], [-3.92, 1.159, 16.559], [-1.031, 2.826, 16.54], [-3.916, -2.188, 16.519], [-1.022, -0.51, 16.55], [-2.939, -0.529, 17.226], [-0.043, 1.152, 17.229], [-2.94, 2.815, 17.235], [-0.058, 4.476, 17.235], [-3.827, 1.108, 18.607], [-0.942, 2.768, 18.6], [-3.823, -2.227, 18.586], [-0.945, -0.562, 18.6], [-2.856, -0.574, 19.284], [0.041, 1.094, 19.282], [-2.853, 2.769, 19.292], [0.024, 4.429, 19.3], [-1.878, 4.415, 19.984], [-4.755, 2.75, 19.975], [-1.874, 1.081, 19.958], [-4.756, -0.58, 19.97], [-2.708, -0.663, 21.327], [0.184, 1.005, 21.335], [-2.707, 2.681, 21.341], [0.167, 4.333, 21.344], [-1.726, 4.333, 22.049], [-4.612, 2.652, 22.03], [-1.713, 0.986, 22.003], [-4.604, -0.682, 22.029]]}}, {"contact_face": "(110)", "contact_strains_percent": [4.6, -0.4], "area_angstrom2": 76.9, "formula": "H70Hf44Si96", "electron_barrier_eV": 0.36, "hole_barrier_eV": 0.75, "interface_energy_J_per_m2": 0.86, "k_mesh": [4, 4, 1], "largest_force_eV_per_angstrom": 0.062, "relaxation_settled": true, "thickest_mixed_layer_angstrom": 0.4, "contact_atoms": 114, "contact_atoms_over_3.6_angstrom_from_the_semiconductors": 70, "structure_from_the_learned_potential": {"lattice_angstrom": [[-7.693, 0.0, 0.0], [1.923, -9.993, 0.0], [2.985, -3.87, 39.431]], "species": ["Hf", "Hf", "Hf", "Hf", "Hf", "Hf", "Hf", "H", "H", "H", "H", "H", "H", "H", "H", "H", "H", "H", "H", "H", "H", "Hf", "Hf", "Hf", "Hf", "Hf", "Hf", "Hf", "Si", "Si", "Si", "Si", "Si", "Si", "Hf", "Si", "Si", "Si", "Si", "Si", "Si", "Si", "Si", "Si", "Si", "Si", "Si", "Si", "Si", "Si", "Si", "Si", "Si", "Si", "Si", "Si", "Si", "Si", "Si", "Si", "Si", "Si", "Si", "Si", "Si", "Si", "Si", "Si", "Si", "Si", "Si", "Si", "Si", "Si", "Si", "Si", "Si", "Si", "Si", "Si", "Si", "Si", "Si", "Si", "Si", "Si", "Si", "Si", "Si", "Si", "Si", "Si", "Si", "Si", "Si", "Si", "Si", "Si", "Si", "Si", "Si", "Si", "Si", "Si", "Si", "Si", "Si", "Si", "Si", "Si", "Si", "Si", "Si", "Si", "Si", "Si", "Si", "Si", "Si", "Hf", "Si", "Si", "Si", "Si", "Si", "Si", "Hf", "Hf", "Hf", "Hf", "Hf", "Hf", "Hf", "H", "H", "H", "H", "H", "H", "H", "H", "H", "H", "H", "H", "H", "H", "Hf", "Hf", "Hf", "Hf", "Hf", "Hf", "Hf", "H", "H", "H", "H", "H", "H", "H", "H", "H", "H", "H", "H", "H", "H", "Hf", "Hf", "Hf", "Hf", "Hf", "Hf", "Hf", "H", "H", "H", "H", "H", "H", "H", "H", "H", "H", "H", "H", "H", "H", "Hf", "Hf", "Hf", "Hf", "Hf", "Hf", "Hf", "H", "H", "H", "H", "H", "H", "H", "H", "H", "H", "H", "H", "H", "H"], "cartesian_positions_angstrom": [[-5.673, -3.534, -14.634], [-4.066, -6.486, -14.631], [-1.032, -5.012, -14.62], [0.603, -7.916, -14.58], [-2.654, -2.106, -14.576], [-7.324, -0.686, -14.553], [-2.418, -9.336, -14.548], [0.508, -4.288, -13.469], [-2.572, -5.725, -13.455], [-4.866, -5.005, -13.457], [-0.215, -6.456, -13.422], [-1.839, -3.563, -13.417], [-5.562, -7.207, -13.391], [-4.184, -2.798, -13.384], [-1.178, -1.366, -13.341], [-0.858, -8.66, -13.337], [-6.411, -2.085, -13.35], [-3.33, -7.931, -13.349], [1.417, -9.279, -13.272], [-3.464, -0.743, -13.268], [-5.836, -0.009, -13.249], [-0.26, -2.833, -12.247], [-1.778, -7.2, -12.237], [-6.344, -5.714, -12.25], [-3.405, -4.28, -12.222], [-1.98, -0.022, -11.959], [-4.79, -8.524, -11.984], [-4.964, -1.487, -11.973], [-3.854, -6.329, -10.604], [-2.343, -9.329, -10.593], [-7.372, -0.685, -10.583], [-5.893, -3.698, -10.587], [0.346, -7.472, -10.598], [-2.349, -2.534, -10.578], [-1.087, -5.034, -10.223], [-1.993, -9.896, -8.308], [-7.644, -0.097, -8.288], [-3.872, -6.636, -8.26], [0.085, -6.759, -8.272], [-5.784, -3.386, -8.253], [-1.954, -3.199, -8.256], [-1.925, -5.551, -7.51], [-3.917, -2.159, -7.492], [0.01, -8.968, -7.484], [-3.889, -8.854, -7.454], [-5.764, -5.565, -7.43], [0.022, -2.257, -7.423], [0.0, -2.221, -5.104], [0.0, -8.883, -5.104], [-3.846, -2.221, -5.104], [-3.846, -8.883, -5.104], [-5.77, -5.552, -5.104], [-1.923, -5.552, -5.104], [-5.77, -1.11, -4.318], [-5.77, -7.773, -4.318], [-1.923, -1.11, -4.318], [-1.923, -7.773, -4.318], [-3.846, -4.442, -4.318], [0.0, -4.442, -4.318], [-5.77, -1.11, -1.963], [-5.77, -7.773, -1.963], [-1.923, -1.11, -1.963], [-1.923, -7.773, -1.963], [-3.846, -4.442, -1.963], [0.0, -4.442, -1.963], [-3.846, 0.0, -1.178], [-3.846, -6.662, -1.178], [0.0, 0.0, -1.178], [0.0, -6.662, -1.178], [-1.923, -3.331, -1.178], [-5.77, -3.331, -1.178], [-3.846, 0.0, 1.178], [-3.846, -6.662, 1.178], [0.0, 0.0, 1.178], [0.0, -6.662, 1.178], [-1.923, -3.331, 1.178], [-5.77, -3.331, 1.178], [0.0, -8.883, 1.963], [-1.923, -5.552, 1.963], [-3.846, -8.883, 1.963], [-5.77, -5.552, 1.963], [0.0, -2.221, 1.963], [-3.846, -2.221, 1.963], [0.0, -8.883, 4.318], [-1.923, -5.552, 4.318], [-3.846, -8.883, 4.318], [-5.77, -5.552, 4.318], [0.0, -2.221, 4.318], [-3.846, -2.221, 4.318], [-5.77, -7.773, 5.104], [0.0, -4.442, 5.104], [-1.923, -7.773, 5.104], [-3.846, -4.442, 5.104], [-5.77, -1.11, 5.104], [-1.923, -1.11, 5.104], [-0.026, -4.442, 7.446], [-1.914, -1.1, 7.448], [-1.928, -7.791, 7.452], [-5.759, -7.764, 7.458], [-3.867, -4.459, 7.483], [-5.783, -1.115, 7.487], [-0.008, -6.662, 8.192], [-1.942, -3.318, 8.207], [-3.836, -0.019, 8.241], [-5.778, -9.968, 8.271], [-5.81, -3.352, 8.281], [-3.829, -6.686, 8.284], [-0.026, -6.628, 10.526], [-1.937, -3.315, 10.542], [-3.805, -0.028, 10.594], [-5.785, -9.9, 10.644], [-3.773, -6.725, 10.661], [-5.783, -3.333, 10.674], [-1.898, -5.488, 11.386], [-5.754, -5.691, 11.396], [-3.822, -2.248, 11.396], [-0.1, -2.124, 11.411], [-0.057, -8.774, 11.431], [-3.776, -8.983, 11.459], [-6.636, -3.86, 13.365], [-5.37, -6.36, 13.711], [-1.792, -5.186, 13.721], [-0.33, -8.193, 13.723], [-0.364, -1.413, 13.739], [-3.847, -2.564, 13.738], [-3.446, -9.552, 13.738], [-2.744, -7.396, 15.108], [-2.923, -0.364, 15.118], [-5.736, -8.872, 15.102], [-4.309, -4.614, 15.354], [-5.933, -1.693, 15.373], [-1.372, -3.172, 15.39], [0.247, -6.06, 15.396], [-1.886, -8.876, 16.388], [-4.247, -8.145, 16.408], [0.482, -9.604, 16.413], [-4.384, -0.958, 16.488], [-1.303, -6.804, 16.492], [-6.86, -0.234, 16.479], [1.156, -7.529, 16.486], [-3.536, -6.093, 16.524], [-2.161, -1.678, 16.531], [-5.872, -5.326, 16.563], [0.19, -2.432, 16.563], [-2.854, -3.884, 16.596], [-5.148, -3.168, 16.596], [-0.536, -4.6, 16.612], [-3.38, -9.554, 17.685], [-0.398, -8.21, 17.692], [-5.064, -6.79, 17.715], [-0.633, -0.98, 17.718], [-6.689, -3.88, 17.759], [-3.655, -2.409, 17.768], [-2.048, -5.36, 17.772], [-5.169, -3.155, 18.911], [-0.522, -4.609, 18.908], [1.113, -7.478, 18.897], [-6.808, -0.286, 18.898], [-3.565, -6.056, 18.912], [-1.889, -8.881, 18.905], [-2.132, -1.711, 18.912], [0.177, -2.428, 18.918], [-2.848, -3.883, 18.922], [-1.201, -6.784, 18.927], [0.452, -9.583, 18.929], [-5.871, -5.338, 18.916], [-4.227, -8.181, 18.926], [-4.497, -0.982, 18.925], [-6.004, -1.721, 20.094], [-1.334, -3.163, 20.088], [0.305, -6.046, 20.092], [-5.736, -8.882, 20.107], [-4.365, -4.607, 20.09], [-2.721, -7.472, 20.11], [-2.981, -0.3, 20.11], [-4.496, -1.025, 21.281], [0.179, -2.454, 21.271], [-5.874, -5.313, 21.27], [-4.228, -8.166, 21.294], [-2.848, -3.882, 21.26], [-1.201, -6.741, 21.279], [0.453, -9.595, 21.294], [-6.837, -0.316, 21.304], [-2.163, -1.746, 21.293], [-0.506, -4.598, 21.278], [1.14, -7.451, 21.302], [-5.188, -3.169, 21.279], [-3.532, -6.022, 21.293], [-1.886, -8.881, 21.313], [-3.405, -9.603, 22.482], [-0.658, -1.051, 22.476], [-6.696, -3.886, 22.462], [-5.043, -6.72, 22.476], [-3.681, -2.473, 22.46], [-2.017, -5.295, 22.459], [-0.373, -8.159, 22.48], [-1.887, -8.879, 23.651], [-6.836, -0.34, 23.656], [-5.188, -3.182, 23.645], [-3.534, -5.978, 23.645], [-2.162, -1.788, 23.647], [-0.507, -4.585, 23.646], [1.137, -7.425, 23.656], [-4.211, -8.153, 23.666], [0.437, -9.607, 23.663], [0.152, -2.484, 23.675], [-5.846, -5.285, 23.676], [-4.525, -1.058, 23.662], [-2.845, -3.883, 23.668], [-1.166, -6.705, 23.662]]}, "structure_relaxed_in_r2scan": {"lattice_angstrom": [[-7.693, 0.0, 0.0], [1.923, -9.993, 0.0], [2.984, -3.857, 39.383]], "species": ["Hf", "Hf", "Hf", "Hf", "Hf", "Hf", "Hf", "H", "H", "H", "H", "H", "H", "H", "H", "H", "H", "H", "H", "H", "H", "Hf", "Hf", "Hf", "Hf", "Hf", "Hf", "Hf", "Si", "Si", "Si", "Si", "Si", "Si", "Hf", "Si", "Si", "Si", "Si", "Si", "Si", "Si", "Si", "Si", "Si", "Si", "Si", "Si", "Si", "Si", "Si", "Si", "Si", "Si", "Si", "Si", "Si", "Si", "Si", "Si", "Si", "Si", "Si", "Si", "Si", "Si", "Si", "Si", "Si", "Si", "Si", "Si", "Si", "Si", "Si", "Si", "Si", "Si", "Si", "Si", "Si", "Si", "Si", "Si", "Si", "Si", "Si", "Si", "Si", "Si", "Si", "Si", "Si", "Si", "Si", "Si", "Si", "Si", "Si", "Si", "Si", "Si", "Si", "Si", "Si", "Si", "Si", "Si", "Si", "Si", "Si", "Si", "Si", "Si", "Si", "Si", "Si", "Si", "Si", "Hf", "Si", "Si", "Si", "Si", "Si", "Si", "Hf", "Hf", "Hf", "Hf", "Hf", "Hf", "Hf", "H", "H", "H", "H", "H", "H", "H", "H", "H", "H", "H", "H", "H", "H", "Hf", "Hf", "Hf", "Hf", "Hf", "Hf", "Hf", "H", "H", "H", "H", "H", "H", "H", "H", "H", "H", "H", "H", "H", "H", "Hf", "Hf", "Hf", "Hf", "Hf", "Hf", "Hf", "H", "H", "H", "H", "H", "H", "H", "H", "H", "H", "H", "H", "H", "H", "Hf", "Hf", "Hf", "Hf", "Hf", "Hf", "Hf", "H", "H", "H", "H", "H", "H", "H", "H", "H", "H", "H", "H", "H", "H"], "cartesian_positions_angstrom": [[-5.668, -3.525, -14.597], [-4.075, -6.507, -14.585], [-1.035, -5.027, -14.523], [0.595, -7.94, -14.52], [-2.637, -2.095, -14.532], [-7.321, -0.681, -14.502], [-2.413, -9.349, -14.505], [0.496, -4.259, -13.431], [-2.573, -5.762, -13.412], [-4.865, -5.008, -13.444], [-0.219, -6.474, -13.376], [-1.834, -3.557, -13.38], [-5.589, -7.185, -13.362], [-4.16, -2.823, -13.387], [-1.173, -1.367, -13.302], [-0.852, -8.678, -13.297], [-6.437, -2.096, -13.342], [-3.312, -7.932, -13.343], [1.416, -9.277, -13.248], [-3.451, -0.748, -13.263], [-5.832, -0.008, -13.261], [-0.268, -2.797, -12.197], [-1.781, -7.259, -12.183], [-6.359, -5.67, -12.242], [-3.396, -4.295, -12.222], [-1.971, -0.034, -11.91], [-4.792, -8.498, -12.001], [-4.943, -1.508, -12.021], [-3.886, -6.326, -10.601], [-2.385, -9.359, -10.589], [-7.31, -0.683, -10.583], [-5.834, -3.654, -10.597], [0.394, -7.495, -10.59], [-2.394, -2.507, -10.552], [-1.146, -5.057, -10.251], [-2.002, -9.919, -8.308], [-7.642, -0.088, -8.297], [-3.864, -6.642, -8.278], [0.083, -6.768, -8.3], [-5.784, -3.385, -8.264], [-1.949, -3.203, -8.286], [-1.918, -5.554, -7.505], [-3.912, -2.178, -7.482], [0.003, -8.97, -7.488], [-3.882, -8.856, -7.45], [-5.765, -5.566, -7.436], [0.018, -2.246, -7.43], [0.0, -2.221, -5.104], [0.0, -8.883, -5.104], [-3.846, -2.221, -5.104], [-3.846, -8.883, -5.104], [-5.77, -5.552, -5.104], [-1.923, -5.552, -5.104], [-5.77, -1.11, -4.318], [-5.77, -7.773, -4.318], [-1.923, -1.11, -4.318], [-1.923, -7.773, -4.318], [-3.846, -4.442, -4.318], [0.0, -4.442, -4.318], [-5.77, -1.11, -1.963], [-5.77, -7.773, -1.963], [-1.923, -1.11, -1.963], [-1.923, -7.773, -1.963], [-3.846, -4.442, -1.963], [0.0, -4.442, -1.963], [-3.846, 0.0, -1.178], [-3.846, -6.662, -1.178], [0.0, 0.0, -1.178], [0.0, -6.662, -1.178], [-1.923, -3.331, -1.178], [-5.77, -3.331, -1.178], [-3.846, 0.0, 1.178], [-3.846, -6.662, 1.178], [0.0, 0.0, 1.178], [0.0, -6.662, 1.178], [-1.923, -3.331, 1.178], [-5.77, -3.331, 1.178], [0.0, -8.883, 1.963], [-1.923, -5.552, 1.963], [-3.846, -8.883, 1.963], [-5.77, -5.552, 1.963], [0.0, -2.221, 1.963], [-3.846, -2.221, 1.963], [0.0, -8.883, 4.318], [-1.923, -5.552, 4.318], [-3.846, -8.883, 4.318], [-5.77, -5.552, 4.318], [0.0, -2.221, 4.318], [-3.846, -2.221, 4.318], [-5.77, -7.773, 5.104], [0.0, -4.442, 5.104], [-1.923, -7.773, 5.104], [-3.846, -4.442, 5.104], [-5.77, -1.11, 5.104], [-1.923, -1.11, 5.104], [-0.023, -4.442, 7.452], [-1.907, -1.099, 7.453], [-1.925, -7.79, 7.455], [-5.759, -7.76, 7.461], [-3.864, -4.451, 7.484], [-5.781, -1.112, 7.491], [-0.009, -6.658, 8.208], [-1.938, -3.316, 8.222], [-3.83, -0.02, 8.244], [-5.775, -9.962, 8.283], [-5.808, -3.348, 8.29], [-3.828, -6.68, 8.28], [-0.024, -6.638, 10.545], [-1.933, -3.315, 10.562], [-3.809, -0.03, 10.595], [-5.781, -9.899, 10.661], [-3.78, -6.709, 10.653], [-5.787, -3.329, 10.68], [-1.902, -5.494, 11.404], [-5.758, -5.688, 11.434], [-3.827, -2.243, 11.427], [-0.1, -2.114, 11.456], [-0.061, -8.784, 11.449], [-3.764, -8.964, 11.467], [-6.589, -3.847, 13.408], [-5.333, -6.393, 13.7], [-1.855, -5.236, 13.742], [-0.39, -8.2, 13.736], [-0.419, -1.401, 13.749], [-3.817, -2.57, 13.751], [-3.403, -9.529, 13.749], [-2.766, -7.378, 15.171], [-2.919, -0.389, 15.153], [-5.738, -8.863, 15.071], [-4.318, -4.603, 15.366], [-5.93, -1.641, 15.336], [-1.358, -3.224, 15.403], [0.251, -6.096, 15.363], [-1.883, -8.884, 16.416], [-4.256, -8.146, 16.419], [0.487, -9.612, 16.405], [-4.4, -0.965, 16.496], [-1.276, -6.8, 16.5], [-6.859, -0.224, 16.454], [1.154, -7.53, 16.462], [-3.555, -6.071, 16.542], [-2.128, -1.708, 16.517], [-5.875, -5.339, 16.538], [0.198, -2.424, 16.532], [-2.853, -3.89, 16.599], [-5.141, -3.14, 16.566], [-0.519, -4.635, 16.592], [-3.377, -9.544, 17.66], [-0.394, -8.218, 17.66], [-5.074, -6.803, 17.689], [-0.617, -0.959, 17.678], [-6.679, -3.871, 17.682], [-3.641, -2.39, 17.74], [-2.048, -5.372, 17.755], [-5.172, -3.15, 18.885], [-0.505, -4.605, 18.884], [1.111, -7.48, 18.878], [-6.805, -0.283, 18.876], [-3.577, -6.052, 18.896], [-1.886, -8.879, 18.883], [-2.115, -1.709, 18.891], [0.183, -2.429, 18.884], [-2.846, -3.882, 18.906], [-1.192, -6.791, 18.906], [0.461, -9.58, 18.901], [-5.873, -5.329, 18.888], [-4.232, -8.181, 18.904], [-4.496, -0.977, 18.902], [-6.0, -1.715, 20.073], [-1.324, -3.164, 20.068], [0.31, -6.045, 20.073], [-5.733, -8.88, 20.088], [-4.367, -4.593, 20.07], [-2.722, -7.468, 20.087], [-2.97, -0.295, 20.083], [-4.492, -1.018, 21.264], [0.18, -2.452, 21.251], [-5.871, -5.309, 21.252], [-4.231, -8.16, 21.28], [-2.846, -3.879, 21.248], [-1.2, -6.743, 21.264], [0.458, -9.598, 21.279], [-6.835, -0.315, 21.29], [-2.163, -1.747, 21.277], [-0.5, -4.599, 21.261], [1.14, -7.451, 21.29], [-5.189, -3.161, 21.263], [-3.531, -6.016, 21.278], [-1.886, -8.88, 21.294], [-3.408, -9.595, 22.472], [-0.654, -1.052, 22.467], [-6.69, -3.88, 22.452], [-5.041, -6.715, 22.468], [-3.685, -2.47, 22.457], [-2.009, -5.291, 22.454], [-0.364, -8.166, 22.471], [-1.888, -8.874, 23.634], [-6.838, -0.334, 23.657], [-5.192, -3.177, 23.64], [-3.541, -5.965, 23.634], [-2.16, -1.786, 23.638], [-0.499, -4.576, 23.636], [1.142, -7.428, 23.654], [-4.225, -8.153, 23.658], [0.443, -9.608, 23.655], [0.153, -2.481, 23.664], [-5.839, -5.277, 23.662], [-4.539, -1.055, 23.649], [-2.844, -3.878, 23.657], [-1.153, -6.705, 23.646]]}}, {"contact_face": "(110)", "contact_strains_percent": [3.0, -5.7], "area_angstrom2": 51.3, "formula": "H50Hf32Si56", "electron_barrier_eV": 0.19, "hole_barrier_eV": 0.93, "interface_energy_J_per_m2": 0.78, "k_mesh": [4, 4, 1], "largest_force_eV_per_angstrom": 0.099, "relaxation_settled": true, "thickest_mixed_layer_angstrom": 0.4, "contact_atoms": 82, "contact_atoms_over_3.6_angstrom_from_the_semiconductors": 50, "structure_from_the_learned_potential": {"lattice_angstrom": [[0.0, 6.662, 0.0], [-7.693, 0.0, 0.0], [-0.946, -1.268, 37.113]], "species": ["Hf", "Hf", "Hf", "Hf", "Hf", "H", "H", "H", "H", "H", "H", "H", "H", "H", "H", "Hf", "Hf", "Hf", "Hf", "Hf", "Si", "Si", "Si", "Si", "Hf", "Si", "Si", "Si", "Si", "Si", "Si", "Si", "Si", "Si", "Si", "Si", "Si", "Si", "Si", "Si", "Si", "Si", "Si", "Si", "Si", "Si", "Si", "Si", "Si", "Si", "Si", "Si", "Si", "Si", "Si", "Si", "Si", "Si", "Si", "Si", "Si", "Si", "Si", "Si", "Si", "Si", "Si", "Si", "Si", "Si", "Si", "Si", "Si", "Hf", "Si", "Si", "Si", "Si", "Hf", "Hf", "Hf", "Hf", "Hf", "H", "H", "H", "H", "H", "H", "H", "H", "H", "H", "Hf", "Hf", "Hf", "Hf", "Hf", "H", "H", "H", "H", "H", "H", "H", "H", "H", "H", "Hf", "Hf", "Hf", "Hf", "Hf", "H", "H", "H", "H", "H", "H", "H", "H", "H", "H", "Hf", "Hf", "Hf", "Hf", "Hf", "H", "H", "H", "H", "H", "H", "H", "H", "H", "H"], "cartesian_positions_angstrom": [[-4.916, 1.627, -14.837], [-1.819, 2.974, -14.836], [-0.304, 0.287, -14.833], [-3.35, 5.628, -14.826], [-6.47, 4.296, -14.821], [-3.364, 2.293, -13.647], [-4.903, 4.957, -13.644], [-6.464, 0.966, -13.631], [-1.795, 6.238, -13.572], [-0.334, 3.693, -13.564], [-4.148, 0.287, -13.514], [-5.677, 2.969, -13.51], [-1.06, 1.633, -13.512], [-2.525, 4.323, -13.466], [-7.299, 5.602, -13.463], [-2.571, 0.96, -12.308], [-4.089, 3.657, -12.312], [-5.723, 6.244, -12.305], [-7.253, 2.316, -12.288], [-1.069, 4.969, -12.09], [-3.575, 5.873, -10.654], [-6.201, 4.052, -10.642], [-0.096, 0.364, -10.589], [-2.037, 2.896, -10.577], [-4.981, 1.599, -10.206], [-5.816, 3.446, -8.288], [-3.78, 6.568, -8.291], [-1.95, 3.272, -8.256], [-0.042, 0.021, -8.259], [-5.78, 1.105, -7.51], [-0.064, 4.452, -7.47], [-3.858, 4.399, -7.441], [-1.937, 1.093, -7.428], [-5.77, 1.11, -5.104], [0.0, 4.442, -5.104], [-1.923, 1.11, -5.104], [-3.846, 4.442, -5.104], [-3.846, 2.221, -4.318], [-5.77, 5.552, -4.318], [0.0, 2.221, -4.318], [-1.923, 5.552, -4.318], [-3.846, 2.221, -1.963], [-5.77, 5.552, -1.963], [0.0, 2.221, -1.963], [-1.923, 5.552, -1.963], [-1.923, 3.331, -1.178], [-3.846, 6.662, -1.178], [-5.77, 3.331, -1.178], [0.0, 6.662, -1.178], [-1.923, 3.331, 1.178], [-3.846, 6.662, 1.178], [-5.77, 3.331, 1.178], [0.0, 6.662, 1.178], [0.0, 4.442, 1.963], [-1.923, 1.11, 1.963], [-3.846, 4.442, 1.963], [-5.77, 1.11, 1.963], [0.0, 4.442, 4.318], [-1.923, 1.11, 4.318], [-3.846, 4.442, 4.318], [-5.77, 1.11, 4.318], [-5.77, 5.552, 5.104], [0.0, 2.221, 5.104], [-1.923, 5.552, 5.104], [-3.846, 2.221, 5.104], [-1.913, 5.575, 7.429], [-7.682, 2.264, 7.441], [-3.784, 2.215, 7.471], [-5.764, 5.562, 7.509], [-1.895, 3.395, 8.256], [-3.808, 6.646, 8.263], [-5.727, 3.22, 8.29], [-0.067, 0.095, 8.291], [-6.533, 5.08, 10.206], [-1.8, 3.779, 10.573], [-3.732, 6.303, 10.595], [-5.342, 2.617, 10.636], [-0.26, 0.803, 10.659], [-2.76, 1.699, 12.086], [-4.28, 4.343, 12.287], [-5.805, 0.43, 12.304], [-1.266, 5.708, 12.306], [-7.443, 3.016, 12.313], [-4.229, 1.064, 13.462], [-1.313, 2.343, 13.466], [-2.779, 5.032, 13.511], [-7.385, 6.381, 13.514], [-5.857, 3.696, 13.514], [-3.508, 2.97, 13.564], [-2.044, 0.43, 13.572], [-5.07, 5.701, 13.632], [-6.634, 1.714, 13.646], [-0.477, 4.377, 13.652], [-5.065, 2.367, 14.818], [-0.492, 1.037, 14.826], [-3.537, 6.376, 14.83], [-2.023, 3.69, 14.834], [-6.618, 5.04, 14.835], [-5.076, 5.701, 16.011], [-3.546, 3.032, 16.017], [-2.01, 0.368, 16.017], [-0.472, 4.367, 16.006], [-6.623, 1.703, 16.001], [-7.396, 6.373, 16.13], [-5.851, 3.694, 16.126], [-4.311, 1.037, 16.135], [-2.78, 5.032, 16.139], [-1.246, 2.367, 16.138], [-5.855, 0.371, 17.308], [-4.32, 4.363, 17.316], [-2.781, 1.699, 17.319], [-1.239, 5.697, 17.313], [-7.393, 3.032, 17.306], [-4.319, 1.034, 18.499], [-2.778, 5.031, 18.494], [-1.236, 2.365, 18.493], [-7.39, 6.362, 18.497], [-5.856, 3.696, 18.499], [-6.624, 1.701, 18.614], [-5.089, 5.698, 18.616], [-3.551, 3.032, 18.62], [-2.008, 0.366, 18.618], [-0.467, 4.363, 18.614], [-5.089, 2.364, 19.804], [-3.55, 6.361, 19.796], [-2.009, 3.697, 19.791], [-0.469, 1.032, 19.794], [-6.627, 5.026, 19.802], [-3.542, 3.03, 20.975], [-2.007, 0.364, 20.973], [-0.475, 4.359, 20.977], [-6.629, 1.703, 20.985], [-5.084, 5.687, 20.983], [-5.856, 3.695, 21.114], [-4.313, 1.031, 21.107], [-2.775, 5.028, 21.096], [-1.24, 2.364, 21.096], [-7.401, 6.359, 21.102]]}, "structure_relaxed_in_r2scan": {"lattice_angstrom": [[0.0, 6.662, 0.0], [-7.693, 0.0, 0.0], [-0.944, -1.257, 37.116]], "species": ["Hf", "Hf", "Hf", "Hf", "Hf", "H", "H", "H", "H", "H", "H", "H", "H", "H", "H", "Hf", "Hf", "Hf", "Hf", "Hf", "Si", "Si", "Si", "Si", "Hf", "Si", "Si", "Si", "Si", "Si", "Si", "Si", "Si", "Si", "Si", "Si", "Si", "Si", "Si", "Si", "Si", "Si", "Si", "Si", "Si", "Si", "Si", "Si", "Si", "Si", "Si", "Si", "Si", "Si", "Si", "Si", "Si", "Si", "Si", "Si", "Si", "Si", "Si", "Si", "Si", "Si", "Si", "Si", "Si", "Si", "Si", "Si", "Si", "Hf", "Si", "Si", "Si", "Si", "Hf", "Hf", "Hf", "Hf", "Hf", "H", "H", "H", "H", "H", "H", "H", "H", "H", "H", "Hf", "Hf", "Hf", "Hf", "Hf", "H", "H", "H", "H", "H", "H", "H", "H", "H", "H", "Hf", "Hf", "Hf", "Hf", "Hf", "H", "H", "H", "H", "H", "H", "H", "H", "H", "H", "Hf", "Hf", "Hf", "Hf", "Hf", "H", "H", "H", "H", "H", "H", "H", "H", "H", "H"], "cartesian_positions_angstrom": [[-4.917, 1.618, -14.794], [-1.832, 2.962, -14.82], [-0.302, 0.295, -14.817], [-3.361, 5.613, -14.799], [-6.45, 4.307, -14.799], [-3.364, 2.288, -13.629], [-4.896, 4.943, -13.643], [-6.472, 0.959, -13.621], [-1.816, 6.265, -13.606], [-0.32, 3.674, -13.613], [-4.156, 0.274, -13.486], [-5.668, 2.975, -13.496], [-1.068, 1.631, -13.5], [-2.562, 4.313, -13.476], [-7.278, 5.604, -13.484], [-2.582, 0.958, -12.296], [-4.086, 3.66, -12.292], [-5.732, 6.203, -12.291], [-7.25, 2.336, -12.296], [-1.075, 4.972, -12.145], [-3.604, 5.863, -10.632], [-6.174, 4.062, -10.615], [-0.14, 0.344, -10.622], [-1.99, 2.932, -10.598], [-5.085, 1.557, -10.209], [-5.802, 3.454, -8.308], [-3.776, 6.556, -8.31], [-1.939, 3.274, -8.284], [-0.027, 0.021, -8.297], [-5.77, 1.084, -7.5], [-0.052, 4.448, -7.47], [-3.845, 4.39, -7.439], [-1.928, 1.098, -7.438], [-5.77, 1.11, -5.104], [0.0, 4.442, -5.104], [-1.923, 1.11, -5.104], [-3.846, 4.442, -5.104], [-3.846, 2.221, -4.318], [-5.77, 5.552, -4.318], [0.0, 2.221, -4.318], [-1.923, 5.552, -4.318], [-3.846, 2.221, -1.963], [-5.77, 5.552, -1.963], [0.0, 2.221, -1.963], [-1.923, 5.552, -1.963], [-1.923, 3.331, -1.178], [-3.846, 6.662, -1.178], [-5.77, 3.331, -1.178], [0.0, 6.662, -1.178], [-1.923, 3.331, 1.178], [-3.846, 6.662, 1.178], [-5.77, 3.331, 1.178], [0.0, 6.662, 1.178], [0.0, 4.442, 1.963], [-1.923, 1.11, 1.963], [-3.846, 4.442, 1.963], [-5.77, 1.11, 1.963], [0.0, 4.442, 4.318], [-1.923, 1.11, 4.318], [-3.846, 4.442, 4.318], [-5.77, 1.11, 4.318], [-5.77, 5.552, 5.104], [0.0, 2.221, 5.104], [-1.923, 5.552, 5.104], [-3.846, 2.221, 5.104], [-1.919, 5.565, 7.438], [-7.692, 2.272, 7.438], [-3.791, 2.214, 7.469], [-5.766, 5.578, 7.5], [-1.904, 3.389, 8.283], [-3.818, 6.642, 8.3], [-5.734, 3.209, 8.307], [-0.068, 0.106, 8.311], [-6.441, 5.11, 10.208], [-1.857, 3.73, 10.6], [-3.697, 6.315, 10.624], [-5.361, 2.6, 10.614], [-0.233, 0.801, 10.629], [-2.765, 1.691, 12.145], [-4.283, 4.324, 12.297], [-5.797, 0.461, 12.29], [-1.255, 5.704, 12.294], [-7.448, 3.004, 12.29], [-4.252, 1.056, 13.485], [-1.276, 2.35, 13.476], [-2.77, 5.03, 13.498], [-7.373, 6.389, 13.485], [-5.864, 3.686, 13.494], [-3.518, 2.988, 13.614], [-2.022, 0.396, 13.606], [-5.059, 5.704, 13.62], [-6.637, 1.72, 13.642], [-0.474, 4.375, 13.628], [-5.082, 2.353, 14.798], [-0.478, 1.047, 14.797], [-3.537, 6.365, 14.816], [-2.006, 3.698, 14.818], [-6.614, 5.043, 14.793], [-5.078, 5.694, 15.991], [-3.545, 3.027, 15.99], [-2.005, 0.373, 15.993], [-0.46, 4.372, 15.988], [-6.626, 1.702, 15.987], [-7.391, 6.373, 16.112], [-5.857, 3.698, 16.11], [-4.311, 1.028, 16.124], [-2.774, 5.032, 16.128], [-1.238, 2.371, 16.124], [-5.855, 0.366, 17.294], [-4.318, 4.359, 17.309], [-2.78, 1.699, 17.303], [-1.228, 5.706, 17.306], [-7.39, 3.037, 17.299], [-4.317, 1.029, 18.49], [-2.773, 5.031, 18.489], [-1.239, 2.369, 18.49], [-7.389, 6.366, 18.49], [-5.854, 3.698, 18.493], [-6.622, 1.701, 18.621], [-5.087, 5.695, 18.625], [-3.544, 3.03, 18.625], [-2.01, 0.368, 18.625], [-0.466, 4.37, 18.624], [-5.086, 2.362, 19.815], [-3.555, 6.356, 19.808], [-2.003, 3.701, 19.812], [-0.465, 1.04, 19.805], [-6.621, 5.033, 19.82], [-3.545, 3.03, 20.99], [-2.01, 0.369, 20.987], [-0.472, 4.373, 20.992], [-6.62, 1.704, 21.005], [-5.086, 5.69, 21.003], [-5.85, 3.698, 21.127], [-4.322, 1.028, 21.127], [-2.777, 5.027, 21.122], [-1.237, 2.374, 21.125], [-7.397, 6.368, 21.123]]}}, {"contact_face": "(110)", "contact_strains_percent": [4.9, -3.6], "area_angstrom2": 64.1, "formula": "H60Hf40Si70", "electron_barrier_eV": 0.04, "hole_barrier_eV": 1.08, "interface_energy_J_per_m2": 0.88, "rough_electron_barriers_at_the_semiconductors_upper_and_lower_faces_from_the_field_in_its_middle_eV": [-0.03, 0.1], "depth_of_the_deepest_atom_whose_bonding_differs_from_the_bulks_angstrom": 3.9, "k_mesh": [4, 4, 1], "largest_force_eV_per_angstrom": 0.076, "relaxation_settled": true, "thickest_mixed_layer_angstrom": 1.2, "contact_atoms": 100, "contact_atoms_over_3.6_angstrom_from_the_semiconductors": 60, "structure_from_the_learned_potential": {"lattice_angstrom": [[0.0, 6.662, 0.0], [-9.616, -3.331, 0.0], [-1.931, -0.097, 36.726]], "species": ["Hf", "Hf", "Hf", "Hf", "Hf", "Hf", "H", "H", "H", "H", "H", "H", "H", "H", "H", "H", "H", "H", "Hf", "Hf", "Hf", "Hf", "Hf", "Hf", "Si", "Si", "Si", "Si", "Si", "Hf", "Hf", "Si", "Si", "Si", "Si", "Si", "Si", "Si", "Si", "Si", "Si", "Si", "Si", "Si", "Si", "Si", "Si", "Si", "Si", "Si", "Si", "Si", "Si", "Si", "Si", "Si", "Si", "Si", "Si", "Si", "Si", "Si", "Si", "Si", "Si", "Si", "Si", "Si", "Si", "Si", "Si", "Si", "Si", "Si", "Si", "Si", "Si", "Si", "Si", "Si", "Si", "Si", "Si", "Si", "Si", "Si", "Si", "Si", "Si", "Si", "Si", "Hf", "Hf", "Si", "Si", "Si", "Si", "Si", "Hf", "Hf", "Hf", "Hf", "Hf", "Hf", "H", "H", "H", "H", "H", "H", "H", "H", "H", "H", "H", "H", "Hf", "Hf", "Hf", "Hf", "Hf", "Hf", "H", "H", "H", "H", "H", "H", "H", "H", "H", "H", "H", "H", "Hf", "Hf", "Hf", "Hf", "Hf", "Hf", "H", "H", "H", "H", "H", "H", "H", "H", "H", "H", "H", "H", "Hf", "Hf", "Hf", "Hf", "Hf", "Hf", "H", "H", "H", "H", "H", "H", "H", "H", "H", "H", "H", "H"], "cartesian_positions_angstrom": [[-0.492, 0.982, -14.846], [-2.137, 3.765, -14.8], [-8.48, 1.542, -14.784], [-3.743, -0.154, -14.746], [-6.847, -1.184, -14.722], [-5.283, 2.665, -14.722], [-8.522, -1.725, -13.674], [-0.504, 4.306, -13.668], [-2.087, 0.397, -13.653], [-1.277, 2.368, -13.604], [-9.364, 2.921, -13.587], [-6.902, 2.126, -13.54], [-3.69, 3.197, -13.498], [-3.023, 5.079, -13.482], [-7.657, 0.208, -13.473], [-4.432, 1.276, -13.469], [-6.093, 4.072, -13.436], [-5.294, -0.688, -13.397], [-7.819, 3.581, -12.401], [-1.386, 5.636, -12.398], [-9.349, -0.415, -12.376], [-2.718, 1.769, -12.33], [-5.978, 0.875, -12.161], [-4.576, 4.422, -12.064], [-3.657, -0.154, -10.783], [-0.345, 0.732, -10.766], [-1.9, 3.689, -10.705], [-7.315, -0.836, -10.675], [-6.307, 2.968, -10.428], [-8.798, 1.592, -10.232], [-3.949, 2.243, -9.58], [-0.043, 0.134, -8.388], [-7.607, -0.101, -8.363], [-3.826, -0.1, -8.329], [-1.886, 3.395, -8.266], [-5.922, 3.268, -8.109], [-9.57, 1.149, -7.525], [-1.967, 1.114, -7.474], [-5.759, 1.014, -7.444], [-3.888, 4.396, -7.459], [-7.792, -2.208, -7.41], [-7.693, -2.221, -5.104], [-3.846, 4.442, -5.104], [-5.77, 1.11, -5.104], [0.0, 4.442, -5.104], [-1.923, 1.11, -5.104], [-5.77, -1.11, -4.318], [-1.923, 5.552, -4.318], [-3.846, 2.221, -4.318], [-7.693, 2.221, -4.318], [0.0, 2.221, -4.318], [-5.77, -1.11, -1.963], [-1.923, 5.552, -1.963], [-3.846, 2.221, -1.963], [-7.693, 2.221, -1.963], [0.0, 2.221, -1.963], [-3.846, 0.0, -1.178], [0.0, 6.662, -1.178], [-1.923, 3.331, -1.178], [-5.77, 3.331, -1.178], [-7.693, 0.0, -1.178], [-3.846, 0.0, 1.178], [0.0, 6.662, 1.178], [-1.923, 3.331, 1.178], [-5.77, 3.331, 1.178], [-7.693, 0.0, 1.178], [-1.923, 1.11, 1.963], [-7.693, -2.221, 1.963], [0.0, 4.442, 1.963], [-3.846, 4.442, 1.963], [-5.77, 1.11, 1.963], [-1.923, 1.11, 4.318], [-7.693, -2.221, 4.318], [0.0, 4.442, 4.318], [-3.846, 4.442, 4.318], [-5.77, 1.11, 4.318], [0.0, 2.221, 5.104], [-5.77, -1.11, 5.104], [-7.693, 2.221, 5.104], [-1.923, 5.552, 5.104], [-3.846, 2.221, 5.104], [-7.698, 2.396, 7.441], [-5.79, -1.048, 7.449], [-9.63, -1.082, 7.454], [-3.785, 2.14, 7.468], [-1.917, 5.46, 7.474], [-7.73, 0.242, 8.226], [-5.685, 3.381, 8.22], [-0.08, 0.014, 8.29], [-3.814, -0.172, 8.317], [-1.917, 3.254, 8.387], [-7.736, -1.911, 9.568], [-4.328, 1.732, 10.19], [-5.456, 4.156, 10.515], [-3.501, -0.819, 10.651], [-7.885, 0.572, 10.695], [-0.091, 0.102, 10.718], [-1.779, 2.819, 10.743], [-7.175, 2.714, 12.145], [-5.71, -0.303, 12.207], [-0.79, 4.803, 12.233], [-8.974, -1.265, 12.306], [-2.412, 0.806, 12.372], [-3.837, 3.7, 12.431], [-8.781, 2.05, 13.427], [-6.429, 1.217, 13.442], [-7.293, -0.767, 13.462], [-5.6, 3.139, 13.468], [-4.076, 0.296, 13.518], [-8.046, -2.677, 13.519], [-0.843, 1.45, 13.556], [-2.29, 4.263, 13.576], [-4.833, -1.584, 13.573], [-0.028, 3.463, 13.595], [-1.587, 6.116, 13.616], [-3.173, 2.234, 13.658], [-6.443, -2.144, 14.728], [-8.003, 0.666, 14.729], [-4.855, 1.716, 14.735], [-9.608, -3.275, 14.775], [-3.226, -1.047, 14.796], [-1.593, 2.84, 14.828], [-8.021, -2.696, 15.926], [-6.429, 1.185, 15.921], [-1.605, -0.495, 15.94], [-9.59, 0.082, 15.926], [-4.843, -1.603, 15.927], [-3.23, 2.272, 15.932], [-0.802, 1.435, 16.032], [-8.809, 2.012, 16.007], [-4.041, 0.349, 16.005], [-2.407, 4.231, 16.036], [-7.241, -0.75, 15.983], [-5.628, 3.128, 15.984], [-8.819, -1.315, 17.16], [-7.221, 2.575, 17.157], [-2.425, 0.889, 17.17], [-0.795, 4.789, 17.173], [-5.641, -0.213, 17.153], [-4.032, 3.668, 17.157], [-7.227, -0.761, 18.326], [-5.627, 3.121, 18.324], [-0.806, 1.449, 18.327], [-8.813, 2.016, 18.334], [-4.037, 0.338, 18.322], [-2.417, 4.226, 18.322], [-9.61, 0.067, 18.405], [-8.029, -2.708, 18.398], [-3.222, 2.286, 18.399], [-1.609, -0.495, 18.408], [-6.43, 1.179, 18.394], [-4.842, -1.603, 18.389], [-8.015, 0.63, 19.567], [-6.442, -2.16, 19.558], [-1.604, 2.844, 19.554], [-9.615, -3.259, 19.57], [-4.837, 1.723, 19.556], [-3.238, -1.056, 19.549], [-6.422, 1.178, 20.74], [-4.852, -1.601, 20.711], [-9.606, 0.06, 20.725], [-8.026, -2.704, 20.751], [-3.228, 2.293, 20.689], [-1.612, -0.509, 20.688], [-8.805, 2.019, 20.809], [-7.227, -0.77, 20.797], [-2.425, 4.223, 20.791], [-0.782, 1.468, 20.801], [-5.649, 3.106, 20.789], [-4.059, 0.324, 20.794]]}, "structure_relaxed_in_r2scan": {"lattice_angstrom": [[0.0, 6.662, 0.0], [-9.616, -3.331, 0.0], [-1.927, -0.064, 36.737]], "species": ["Hf", "Hf", "Hf", "Hf", "Hf", "Hf", "H", "H", "H", "H", "H", "H", "H", "H", "H", "H", "H", "H", "Hf", "Hf", "Hf", "Hf", "Hf", "Hf", "Si", "Si", "Si", "Si", "Si", "Hf", "Hf", "Si", "Si", "Si", "Si", "Si", "Si", "Si", "Si", "Si", "Si", "Si", "Si", "Si", "Si", "Si", "Si", "Si", "Si", "Si", "Si", "Si", "Si", "Si", "Si", "Si", "Si", "Si", "Si", "Si", "Si", "Si", "Si", "Si", "Si", "Si", "Si", "Si", "Si", "Si", "Si", "Si", "Si", "Si", "Si", "Si", "Si", "Si", "Si", "Si", "Si", "Si", "Si", "Si", "Si", "Si", "Si", "Si", "Si", "Si", "Si", "Hf", "Hf", "Si", "Si", "Si", "Si", "Si", "Hf", "Hf", "Hf", "Hf", "Hf", "Hf", "H", "H", "H", "H", "H", "H", "H", "H", "H", "H", "H", "H", "Hf", "Hf", "Hf", "Hf", "Hf", "Hf", "H", "H", "H", "H", "H", "H", "H", "H", "H", "H", "H", "H", "Hf", "Hf", "Hf", "Hf", "Hf", "Hf", "H", "H", "H", "H", "H", "H", "H", "H", "H", "H", "H", "H", "Hf", "Hf", "Hf", "Hf", "Hf", "Hf", "H", "H", "H", "H", "H", "H", "H", "H", "H", "H", "H", "H"], "cartesian_positions_angstrom": [[-0.494, 0.962, -14.804], [-2.126, 3.749, -14.77], [-8.501, 1.514, -14.738], [-3.724, -0.177, -14.72], [-6.857, -1.208, -14.7], [-5.286, 2.619, -14.682], [-8.537, -1.748, -13.671], [-0.511, 4.287, -13.643], [-2.096, 0.374, -13.626], [-1.295, 2.343, -13.597], [-9.36, 2.906, -13.547], [-6.927, 2.115, -13.538], [-3.684, 3.163, -13.519], [-3.018, 5.061, -13.476], [-7.666, 0.172, -13.446], [-4.421, 1.246, -13.438], [-6.1, 4.045, -13.443], [-5.307, -0.702, -13.426], [-7.798, 3.579, -12.373], [-1.395, 5.622, -12.364], [-9.378, -0.449, -12.345], [-2.739, 1.766, -12.309], [-6.024, 0.854, -12.172], [-4.589, 4.371, -12.052], [-3.738, -0.154, -10.776], [-0.313, 0.728, -10.737], [-1.9, 3.652, -10.674], [-7.376, -0.845, -10.642], [-6.33, 2.923, -10.393], [-8.849, 1.557, -10.238], [-3.964, 2.276, -9.541], [-0.043, 0.145, -8.391], [-7.601, -0.09, -8.348], [-3.843, -0.096, -8.341], [-1.873, 3.403, -8.26], [-5.949, 3.272, -8.084], [-9.57, 1.144, -7.515], [-1.964, 1.111, -7.48], [-5.763, 1.026, -7.434], [-3.899, 4.395, -7.462], [-7.805, -2.197, -7.399], [-7.693, -2.221, -5.104], [-3.846, 4.442, -5.104], [-5.77, 1.11, -5.104], [0.0, 4.442, -5.104], [-1.923, 1.11, -5.104], [-5.77, -1.11, -4.318], [-1.923, 5.552, -4.318], [-3.846, 2.221, -4.318], [-7.693, 2.221, -4.318], [0.0, 2.221, -4.318], [-5.77, -1.11, -1.963], [-1.923, 5.552, -1.963], [-3.846, 2.221, -1.963], [-7.693, 2.221, -1.963], [0.0, 2.221, -1.963], [-3.846, 0.0, -1.178], [0.0, 6.662, -1.178], [-1.923, 3.331, -1.178], [-5.77, 3.331, -1.178], [-7.693, 0.0, -1.178], [-3.846, 0.0, 1.178], [0.0, 6.662, 1.178], [-1.923, 3.331, 1.178], [-5.77, 3.331, 1.178], [-7.693, 0.0, 1.178], [-1.923, 1.11, 1.963], [-7.693, -2.221, 1.963], [0.0, 4.442, 1.963], [-3.846, 4.442, 1.963], [-5.77, 1.11, 1.963], [-1.923, 1.11, 4.318], [-7.693, -2.221, 4.318], [0.0, 4.442, 4.318], [-3.846, 4.442, 4.318], [-5.77, 1.11, 4.318], [0.0, 2.221, 5.104], [-5.77, -1.11, 5.104], [-7.693, 2.221, 5.104], [-1.923, 5.552, 5.104], [-3.846, 2.221, 5.104], [-7.673, 2.41, 7.447], [-5.805, -1.038, 7.432], [-9.639, -1.073, 7.458], [-3.775, 2.149, 7.462], [-1.927, 5.449, 7.47], [-7.771, 0.266, 8.255], [-5.652, 3.422, 8.211], [-0.082, -0.002, 8.306], [-3.827, -0.182, 8.301], [-1.922, 3.244, 8.402], [-7.722, -1.938, 9.514], [-4.323, 1.755, 10.176], [-5.488, 4.135, 10.533], [-3.579, -0.783, 10.618], [-7.862, 0.572, 10.682], [-0.062, 0.055, 10.718], [-1.76, 2.856, 10.74], [-7.17, 2.695, 12.144], [-5.731, -0.321, 12.201], [-0.778, 4.779, 12.26], [-8.95, -1.291, 12.277], [-2.37, 0.807, 12.343], [-3.815, 3.753, 12.412], [-8.755, 2.043, 13.435], [-6.415, 1.202, 13.468], [-7.307, -0.764, 13.454], [-5.561, 3.145, 13.451], [-4.055, 0.317, 13.484], [-8.029, -2.681, 13.525], [-0.82, 1.447, 13.54], [-2.285, 4.253, 13.597], [-4.817, -1.564, 13.585], [-0.003, 3.429, 13.595], [-1.575, 6.126, 13.618], [-3.155, 2.25, 13.614], [-6.432, -2.134, 14.696], [-8.0, 0.666, 14.711], [-4.827, 1.728, 14.702], [-9.597, -3.279, 14.745], [-3.206, -1.035, 14.767], [-1.588, 2.828, 14.798], [-8.013, -2.697, 15.906], [-6.412, 1.195, 15.895], [-1.584, -0.493, 15.934], [-9.587, 0.074, 15.92], [-4.835, -1.592, 15.912], [-3.225, 2.279, 15.923], [-0.786, 1.431, 16.01], [-8.805, 2.013, 15.99], [-4.038, 0.358, 15.987], [-2.396, 4.23, 16.012], [-7.23, -0.748, 15.966], [-5.614, 3.134, 15.955], [-8.81, -1.321, 17.165], [-7.211, 2.578, 17.153], [-2.414, 0.89, 17.165], [-0.793, 4.786, 17.169], [-5.628, -0.201, 17.144], [-4.025, 3.682, 17.156], [-7.218, -0.758, 18.341], [-5.625, 3.13, 18.332], [-0.797, 1.449, 18.339], [-8.805, 2.014, 18.344], [-4.032, 0.352, 18.33], [-2.413, 4.23, 18.329], [-9.604, 0.066, 18.41], [-8.022, -2.708, 18.408], [-3.216, 2.292, 18.399], [-1.602, -0.492, 18.408], [-6.428, 1.186, 18.399], [-4.84, -1.59, 18.395], [-8.014, 0.633, 19.592], [-6.432, -2.153, 19.586], [-1.603, 2.847, 19.573], [-9.613, -3.264, 19.591], [-4.826, 1.737, 19.576], [-3.228, -1.044, 19.562], [-6.416, 1.18, 20.774], [-4.844, -1.59, 20.735], [-9.615, 0.072, 20.758], [-8.025, -2.706, 20.789], [-3.225, 2.301, 20.723], [-1.608, -0.502, 20.729], [-8.813, 2.016, 20.842], [-7.219, -0.767, 20.834], [-2.42, 4.233, 20.803], [-0.784, 1.47, 20.818], [-5.646, 3.117, 20.827], [-4.058, 0.337, 20.81]]}}], "notes_on_the_results": {"notes": ["at electron barriers under 0.11 eV the Fermi level is inside r²SCAN's own conduction band, whose electrons may hold the barrier up", "the search could add or remove atoms at the chemical potentials given, as if from a reservoir, and the interface energy includes what that gained; had the two crystals been their only source, with pure elements left over, the same cells would give 1.58 J/m², or less if those elements reacted in turn", "the learned potential has this contact's own cell up to 5% from r²SCAN's, so its choice of cells, and the strain energy that the interface energy rests on, are less sure"]}, "run_times": ["structure search with the learned potential PET-MAD, 8 runs (106 to 210 atoms): 623 to 1,346 s each on 16 vCPUs (AMD EPYC, Intel Xeon).", "r²SCAN relaxation in our DFT code, 4 runs (106 to 210 atoms): 72 to 283 s each on 16 vCPUs (AMD EPYC).", "r²SCAN single point in our DFT code (106 atoms): 334 s on 16 vCPUs (AMD EPYC).", "r²SCAN single point in our DFT code, 3 runs (138 to 210 atoms): 126 to 240 s each on 16 vCPUs (AMD EPYC)."]}